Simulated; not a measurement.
{"property": "hyperfine couplings of a paramagnetic defect, as ESR and ENDOR would see them", "host": "wurtzite AlN", "formula": "AlN", "defect": "Li on a site of Al next to Zn on a site of Al", "symbol": "Li_Al–Zn_Al", "charge": 0, "spin_S": "3/2", "method": "Every coupling is calculated by DFT, and not measured, in the plane-wave PAW program VASP 6.6.1 (a patched build), with the tensors as in Szász, Hornos, Marsman and Gali (Phys. Rev. B 88, 075202). Each is under its method's name: the screened hybrid HSE06; DD-PBE0, an unscreened hybrid with a share of 1/ε∞ = 0.236 of exact exchange (with ε∞ from r²SCAN in our DFT code); the meta-GGA r²SCAN; or the GGA PBEsol. With less exact exchange a trapped carrier tends to spread further. The cell has 160 sites, on r²SCAN's lattice from our DFT code, with the Γ point alone, a cutoff of 435 eV and the PAW files Al_GW, Li_sv_GW, N and Zn_GW. The starting structure and the spin came from an earlier search over sites, shapes and spins, in r²SCAN and HSE06 in our DFT code. HSE06 relaxed it at that spin, aiming at forces under 0.05 eV/Å. Each method was then made self-consistent at that one structure and spin, from HSE06's orbitals. To show the one k-point's error, which is probably smaller in the hybrids, PBEsol was also run on a 2×2×2 Monkhorst–Pack mesh. The contact term includes VASP's perturbative term for the core's polarisation at N, which VASP finds with a GGA's potential in every method. It leaves out the frozen core's polarisation at Al and Zn. No zero-field splitting is given, since this method can't give one for spins on heavier atoms or on separate anions. The calculation is scalar-relativistic, with no spin–orbit coupling, and so has no g shift and no orbital term. It has no vibrations either. Nuclear spins, moments and abundances are from EasySpin's table, after Stone (IAEA INDC(NDS)-0658 and 0650). For Zn the quadrupole moment is from Stone's later table (INDC(NDS)-0833).", "lab_check": "For nuclei other than transition-metal guests' own, the method passed its check against 73 measured couplings of 45 centres: HSE06's median error in a coupling's size was 7%, with 65 within 30%. DD-PBE0's was 7%, r²SCAN's 10% and PBEsol's 19%. HSE06's median error in 16 measured quadrupole couplings' sizes was 8%, and 58 of 71 centres had the point group of their source's model. Signs weren't checked, and many of the measured values were read from abstracts or from others' tables. Another 8 measured centres have no finished calculation.", "known_error": "In tests in HSE06 on a few centres, the largest coupling of the atom with the most spin changed by up to 7% in a cell twice as large (5 centres, in SiC, AlN, Si₃N₄ and HfO₂), by up to 3% with a higher cutoff and finer grids (9 centres), and by under 1% when relaxed further (10). In the first two of those tests, weaker couplings changed by up to 11% and 6%. All of those were at the Γ point. For five more centres in smaller cells of InGaZnO₄, In₂O₃ and ZnO, three of them at a mean-value point, the higher cutoff and finer grids changed none by over 4%. In narrower gaps the spin reaches further, and the errors are larger: for Se⁺ in Si, in PBEsol, 512 sites on a mesh changed the nearest Si's coupling by about 20%, and a weaker one by over a factor of two. Each PAW file was tested on a few small radicals or free ions, against all-electron X2C in PySCF in the same functional, with the coupling's operator by our own code. Each isotope below has VASP's error in a for the worst test with s-like spin, and for the worst with pure p or d spin, whose a comes from polarisation alone, where there was such a test. Those errors are percentages of the all-electron HSE06 value, and a positive one lies on the side away from zero. With p or d spin, much of r²SCAN's and PBEsol's difference from HSE06 in a is this error in the core's treatment, so b and the atoms' spins compare the functionals more fairly. The field gradients weren't tested in that way. Quadrupole couplings of B, Zn, Ga, Ge and In may be somewhat off. Searching 61 defects again, with three times the random moves, found a lower state at 7 of their 183 stable charges (4%).", "definitions": "Couplings are for H = S·A·I, with the state's whole spin S, and include the sign of the isotope's magnetic moment. The isotropic part a is the contact term. The axial part b is half of the dipolar principal value of largest size, so an axial tensor has a + 2b along its axis and a − b across it. At g = 2, 28.0 MHz splits a line by 1 mT. Vzz is the electric field gradient's principal value of largest size, and η is |Vxx − Vyy|/|Vzz|. In the methods other than HSE06, b and Vzz are from the principal values whose axes lie nearest to HSE06's. An atom's spin is the net spin, in electrons, of all the space that is nearer to it than to any other atom, so a vacancy's is shared among its neighbours. The parts by angular momentum are those within its PAW sphere, which misses much of a diffuse orbital and can take in some of a neighbour's. Places are in Å from the defect's middle. They and the axes are in the Cartesian frame of the primitive cell below. A small v is a vacancy.", "notes": ["Another state, with Sz = 1/2, was relaxed too, and in HSE06 lies 0.03 eV above this one. That one has opposed spins, and so is a mixture of spin states, whose own energies usually lie further apart.", "The quadrupole coupling of Al may be somewhat too small, through its PAW file.", "The quadrupole coupling of Li may be somewhat too large. "], "structure_in_HSE06": {"in_words": "One Zn lies on a 4-fold site of Al, with 4 N at 1.98 to 2.04 Å. One Li lies on a 4-fold site of Al, with 4 N at 1.96 to 2.13 Å. Those two atoms are 2.97 Å apart.", "atoms_as_element_x_y_z_spin": ["Zn -0.74 -0.43 -1.21 0.04", "Li 0.74 0.43 1.21 0.11", "N -0.91 -0.53 0.82 0.70", "N 0.90 0.52 -1.79 0.02", "N -2.41 0.51 -1.78 0.05", "N -0.76 -2.35 -1.78 0.05", "N 0.79 0.45 3.23 0.18", "N 0.79 2.49 0.65 0.74", "N 2.54 -0.56 0.65 0.74"]}, "spin_on_all_atoms_by_element": {"HSE06": {"Al": 0.01, "Li": 0.11, "N": 2.85, "Zn": 0.04}, "DD-PBE0": {"Al": 0.01, "Li": 0.11, "N": 2.84, "Zn": 0.04}, "r²SCAN": {"Al": 0.0, "Li": 0.1, "N": 2.85, "Zn": 0.05}, "PBEsol": {"Al": 0.06, "Li": 0.09, "N": 2.79, "Zn": 0.07}, "PBEsol on the mesh": {"Al": 0.06, "Li": 0.09, "N": 2.78, "Zn": 0.07}}, "isotopes": {"⁶⁷Zn": {"I": "5/2", "γ/2π_MHz/T": 2.669, "Q_barn": 0.122, "natural_abundance_percent": 4.1, "tests_on_radicals": {"with s-like spin": {"all_electron_a_in_HSE06_MHz": 577, "VASP's_error_percent": {"HSE06": -2, "r²SCAN": -1, "PBEsol": 0}}, "VASP's_error_in_b_in_HSE06_percent": 3}}, "⁷Li": {"I": "3/2", "γ/2π_MHz/T": 16.548, "Q_barn": -0.04, "natural_abundance_percent": 92.41, "tests_on_radicals": {"with s-like spin": {"all_electron_a_in_HSE06_MHz": 385, "VASP's_error_percent": {"HSE06": -5, "r²SCAN": -7, "PBEsol": -4}}}}, "¹⁴N": {"I": "1", "γ/2π_MHz/T": 3.078, "Q_barn": 0.02044, "natural_abundance_percent": 99.632, "tests_on_radicals": {"with s-like spin": {"all_electron_a_in_HSE06_MHz": 127, "VASP's_error_percent": {"HSE06": 2, "r²SCAN": 13, "PBEsol": 5}}, "with pure p spin": {"all_electron_a_in_HSE06_MHz": 26.2, "VASP's_error_percent": {"HSE06": 6, "r²SCAN": 67, "PBEsol": 22}}, "VASP's_error_in_b_in_HSE06_percent": 3}}, "²⁷Al": {"I": "5/2", "γ/2π_MHz/T": 11.103, "Q_barn": 0.1466, "natural_abundance_percent": 100.0, "tests_on_radicals": {"with s-like spin": {"all_electron_a_in_HSE06_MHz": 640, "VASP's_error_percent": {"HSE06": -1, "r²SCAN": -5, "PBEsol": 0}}, "with pure p spin": {"all_electron_a_in_HSE06_MHz": -118, "VASP's_error_percent": {"HSE06": 4, "r²SCAN": 11, "PBEsol": -4}}, "VASP's_error_in_b_in_HSE06_percent": 0}}}, "about_the_shells": "No symmetry was imposed on the runs. The approximate point group has those of the crystal's operations that keep the nearby atoms within 0.07 Å (0.2 Å in a flexible network, if its bonds match), and the main spins and their couplings within 15%, in HSE06 or on a mesh if one was run. Spins and tensors are averaged over it, since the supercell and its k-point often have less symmetry than the defect. Where they split like nuclei by more than that, the group found is too low. A shell is the nuclei of one element that lie about as far from the defect's middle and whose principal values match within about 5% of the largest, by symmetry or by chance. Its values are their mean, and its place, neighbours and axis are those of one of them. Only the defect's own atoms, those with the most spin and the most strongly coupled are given, and none that lies nearly as close to the defect's image in the next cell. The values are for one frozen structure, whose spin can be gathered on fewer atoms than ESR finds. A real centre that hops or tunnels between like distortions shows their average, and one on another of the host's sites may differ.", "approximate_point_group": "Cs", "shells": [{"nucleus": "⁶⁷Zn", "count": 1, "role": "the defect's own", "place_Å": "-0.74 -0.43 -1.21", "from_the_nearest_atom_with_the_most_spin_Å": 3.78, "neighbours": "4 N at 1.98 to 2.04 Å", "spin_on_each_atom": {"HSE06": 0.039, "DD-PBE0": 0.04, "r²SCAN": 0.051, "PBEsol": 0.066, "PBEsol on the mesh": 0.067}, "spin_in_its_sphere_in_HSE06": {"s": -0.007, "p": 0.015, "d": 0.036}, "isotropic_a_MHz": {"HSE06": -11.0, "DD-PBE0": -11.1, "r²SCAN": -12.4, "PBEsol": -8.61, "PBEsol on the mesh": -8.49}, "axial_b_MHz": {"HSE06": 2.26, "DD-PBE0": 2.28, "r²SCAN": 2.47, "PBEsol": 2.2, "PBEsol on the mesh": 2.34}, "principal_values_in_HSE06_MHz": [-13.6, -12.9, -6.5], "axis_of_b_in_HSE06": "-0.16 -0.09 0.98", "quadrupole_coupling_eQVzz/h_MHz": {"HSE06": 19.0, "DD-PBE0": 19.0, "r²SCAN": 18.9, "PBEsol": 15.9, "PBEsol on the mesh": 16.5}, "η_in_HSE06": 0.19}, {"nucleus": "⁷Li", "count": 1, "role": "the defect's own", "place_Å": "0.74 0.43 1.21", "from_the_nearest_atom_with_the_most_spin_Å": 2.13, "neighbours": "4 N at 1.96 to 2.13 Å", "spin_on_each_atom": {"HSE06": 0.11, "DD-PBE0": 0.109, "r²SCAN": 0.098, "PBEsol": 0.088, "PBEsol on the mesh": 0.091}, "spin_in_its_sphere_in_HSE06": {"p": 0.015}, "isotropic_a_MHz": {"HSE06": 1.1, "DD-PBE0": 0.99, "PBEsol": -4.83, "PBEsol on the mesh": -4.0}, "axial_b_MHz": {"HSE06": -1.44, "DD-PBE0": -1.42, "r²SCAN": -1.25, "PBEsol": -0.91, "PBEsol on the mesh": -0.88}, "principal_values_in_HSE06_MHz": [2.95, 2.12, -1.77], "axis_of_b_in_HSE06": "0.14 0.08 0.99", "quadrupole_coupling_eQVzz/h_MHz": {"HSE06": 0.19, "DD-PBE0": 0.18, "r²SCAN": 0.17, "PBEsol": 0.09, "PBEsol on the mesh": 0.1}}, {"nucleus": "¹⁴N", "count": 2, "role": "the one with the most spin in HSE06", "place_Å": "2.54 -0.56 0.65", "neighbours": "3 Al at 1.89 to 1.92 Å and 1 Li at 2.13 Å", "spin_on_each_atom": {"HSE06": 0.741, "DD-PBE0": 0.738, "r²SCAN": 0.685, "PBEsol": 0.547, "PBEsol on the mesh": 0.556}, "spin_in_its_sphere_in_HSE06": {"s": 0.016, "p": 0.489}, "isotropic_a_MHz": {"HSE06": 6.36, "DD-PBE0": 6.19, "r²SCAN": 13.0, "PBEsol": 3.96, "PBEsol on the mesh": 4.03}, "core's_part_of_a_in_HSE06_MHz": -11.4, "axial_b_MHz": {"HSE06": 11.6, "DD-PBE0": 11.5, "r²SCAN": 10.8, "PBEsol": 8.18, "PBEsol on the mesh": 8.4}, "principal_values_in_HSE06_MHz": [29.5, -5.24, -5.16], "axis_of_b_in_HSE06": "0.80 -0.46 -0.37", "quadrupole_coupling_eQVzz/h_MHz": {"HSE06": 5.59, "DD-PBE0": 5.57, "r²SCAN": 5.08, "PBEsol": 3.74, "PBEsol on the mesh": 3.86}, "η_in_HSE06": 0.01}, {"nucleus": "¹⁴N", "count": 1, "place_Å": "-0.91 -0.53 0.82", "from_the_nearest_atom_with_the_most_spin_Å": 3.46, "neighbours": "2 Al at 1.86 Å, 1 Li at 1.96 Å and 1 Zn at 2.04 Å", "spin_on_each_atom": {"HSE06": 0.7, "DD-PBE0": 0.697, "r²SCAN": 0.655, "PBEsol": 0.597, "PBEsol on the mesh": 0.589}, "spin_in_its_sphere_in_HSE06": {"s": 0.016, "p": 0.472}, "isotropic_a_MHz": {"HSE06": 5.91, "DD-PBE0": 5.7, "r²SCAN": 12.4, "PBEsol": 4.4, "PBEsol on the mesh": 4.21}, "core's_part_of_a_in_HSE06_MHz": -11.1, "axial_b_MHz": {"HSE06": 10.7, "DD-PBE0": 10.7, "r²SCAN": 9.84, "PBEsol": 7.08, "PBEsol on the mesh": 7.51}, "principal_values_in_HSE06_MHz": [27.3, -5.04, -4.53], "axis_of_b_in_HSE06": "0.57 0.33 0.75", "quadrupole_coupling_eQVzz/h_MHz": {"HSE06": 5.52, "DD-PBE0": 5.5, "r²SCAN": 4.97, "PBEsol": 3.52, "PBEsol on the mesh": 3.87}, "η_in_HSE06": 0.04}, {"nucleus": "¹⁴N", "count": 1, "place_Å": "0.79 0.45 3.23", "from_the_nearest_atom_with_the_most_spin_Å": 3.29, "neighbours": "3 Al at 1.86 to 1.87 Å and 1 Li at 2.02 Å", "spin_on_each_atom": {"HSE06": 0.18, "DD-PBE0": 0.182, "r²SCAN": 0.215, "PBEsol": 0.241, "PBEsol on the mesh": 0.252}, "spin_in_its_sphere_in_HSE06": {"s": 0.008, "p": 0.129}, "isotropic_a_MHz": {"HSE06": 5.21, "DD-PBE0": 5.12, "r²SCAN": 6.76, "PBEsol": 3.81, "PBEsol on the mesh": 4.15}, "core's_part_of_a_in_HSE06_MHz": -3.04, "axial_b_MHz": {"HSE06": 2.27, "DD-PBE0": 2.29, "r²SCAN": 2.69, "PBEsol": 2.81, "PBEsol on the mesh": 3.04}, "principal_values_in_HSE06_MHz": [9.75, 3.09, 2.8], "axis_of_b_in_HSE06": "0.01 0.00 1.00", "quadrupole_coupling_eQVzz/h_MHz": {"HSE06": 0.69, "DD-PBE0": 0.7, "r²SCAN": 0.9, "PBEsol": 1.02, "PBEsol on the mesh": 1.13}, "η_in_HSE06": 0.02}, {"nucleus": "²⁷Al", "count": 2, "place_Å": "2.40 3.18 1.34", "from_the_nearest_atom_with_the_most_spin_Å": 1.89, "neighbours": "4 N at 1.87 to 1.89 Å", "spin_on_each_atom": {"HSE06": -0.002, "DD-PBE0": -0.002, "r²SCAN": -0.004, "PBEsol": 0.0, "PBEsol on the mesh": 0.0}, "spin_in_its_sphere_in_HSE06": {"s": -0.003, "p": -0.005, "d": 0.004}, "isotropic_a_MHz": {"HSE06": -9.24, "DD-PBE0": -9.18, "r²SCAN": -9.03, "PBEsol": -6.98, "PBEsol on the mesh": -6.6}, "axial_b_MHz": {"HSE06": 0.38, "DD-PBE0": 0.38, "r²SCAN": 0.3, "PBEsol": 0.31, "PBEsol on the mesh": 0.29}, "principal_values_in_HSE06_MHz": [-9.7, -9.53, -8.48], "axis_of_b_in_HSE06": "0.81 0.43 0.39", "quadrupole_coupling_eQVzz/h_MHz": {"HSE06": 3.61, "DD-PBE0": 3.6, "r²SCAN": 3.12, "PBEsol": 2.73, "PBEsol on the mesh": 2.7}, "η_in_HSE06": 0.51}, {"nucleus": "²⁷Al", "count": 2, "place_Å": "2.33 -2.31 1.34", "from_the_nearest_atom_with_the_most_spin_Å": 1.89, "neighbours": "4 N at 1.87 to 1.89 Å", "spin_on_each_atom": {"HSE06": -0.002, "DD-PBE0": -0.002, "r²SCAN": -0.004, "PBEsol": 0.001, "PBEsol on the mesh": 0.001}, "spin_in_its_sphere_in_HSE06": {"s": -0.003, "p": -0.005, "d": 0.004}, "isotropic_a_MHz": {"HSE06": -8.85, "DD-PBE0": -8.79, "r²SCAN": -8.62, "PBEsol": -6.46, "PBEsol on the mesh": -6.38}, "axial_b_MHz": {"HSE06": 0.36, "DD-PBE0": 0.36, "r²SCAN": 0.29, "PBEsol": 0.31, "PBEsol on the mesh": 0.31}, "principal_values_in_HSE06_MHz": [-9.29, -9.14, -8.12], "axis_of_b_in_HSE06": "0.07 0.92 -0.39", "quadrupole_coupling_eQVzz/h_MHz": {"HSE06": 4.06, "DD-PBE0": 4.05, "r²SCAN": 3.55, "PBEsol": 3.1, "PBEsol on the mesh": 3.11}, "η_in_HSE06": 0.57}, {"nucleus": "²⁷Al", "count": 2, "place_Å": "-0.78 -2.31 1.34", "from_the_nearest_atom_with_the_most_spin_Å": 3.82, "neighbours": "4 N at 1.86 to 1.89 Å", "spin_on_each_atom": {"HSE06": -0.001, "DD-PBE0": -0.001, "r²SCAN": -0.002, "PBEsol": 0.004, "PBEsol on the mesh": 0.004}, "spin_in_its_sphere_in_HSE06": {"s": -0.003, "p": -0.005, "d": 0.004}, "isotropic_a_MHz": {"HSE06": -8.84, "DD-PBE0": -8.76, "r²SCAN": -8.69, "PBEsol": -7.19, "PBEsol on the mesh": -6.35}, "axial_b_MHz": {"HSE06": 0.32, "DD-PBE0": 0.33, "r²SCAN": 0.32, "PBEsol": 0.58, "PBEsol on the mesh": 0.5}, "principal_values_in_HSE06_MHz": [-9.21, -9.11, -8.2], "axis_of_b_in_HSE06": "0.16 0.95 -0.27", "quadrupole_coupling_eQVzz/h_MHz": {"HSE06": 2.3, "DD-PBE0": 2.31, "r²SCAN": 2.3, "PBEsol": 2.24, "PBEsol on the mesh": 2.3}, "η_in_HSE06": 0.88}], "agreement_between_methods": {"about": "Each is against HSE06. The overlap is 1 − Σ|s − s′|/Σ(|s| + |s′|) over all atoms, and is 1 where their spins are the same. The counts and the mean are over the shells above that have a principal value of 5 MHz or more in HSE06, and the mean is of the changes' sizes, in the principal value whose axis lies nearest to that of HSE06's largest. DD-PBE0 has nearly HSE06's share of exact exchange in this host, so their agreement is little test.", "DD-PBE0": {"overlap_of_the_atoms'_spins": 1.0, "shells_with_the_same_sign_of_a": "7 of 7", "same_strongest_shell": true, "mean_change_in_the_largest_principal_value_percent": 1}, "r²SCAN": {"overlap_of_the_atoms'_spins": 0.94, "shells_with_the_same_sign_of_a": "7 of 7", "same_strongest_shell": true, "mean_change_in_the_largest_principal_value_percent": 12}, "PBEsol": {"overlap_of_the_atoms'_spins": 0.83, "shells_with_the_same_sign_of_a": "7 of 7", "same_strongest_shell": true, "mean_change_in_the_largest_principal_value_percent": 21}}, "host_crystal": {"space_group": "P6_3mc", "primitive_cell_Å": ["3.1071 0.0000 0.0000", "-1.5536 2.6908 0.0000", "0.0000 0.0000 4.9789"], "supercell_matrix": [[-4, 0, 0], [1, -2, 2], [2, 5, 0]], "nearest_image_Å": 12.4}, "run_times": ["a rough start in PBEsol or PBEsol+U, an HSE06 relaxation, and the couplings in HSE06 and then in the three other methods, and in PBEsol on a mesh, in VASP (160 atoms): 2,964 s on 16 vCPUs (AMD EPYC).", "a rough start in PBEsol or PBEsol+U and an HSE06 relaxation of the other state, in VASP (160 atoms): 2,744 s on 16 vCPUs (Intel Xeon)."]}